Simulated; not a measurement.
{"material": "amorphous SiO₂/largely crystalline HfO₂ with an oxide layer of 75% Tc and 25% B", "family": "dipole layers between amorphous silica and largely crystalline hafnia", "design": {"dopant": "B", "codopant": "Tc", "share": 75}, "added_cations_1e14_per_cm2": {"B": 1.81, "Tc": 5.44}, "method": "Learned potentials made this structure. NEP89 quenched the two films, and PET-MAD relaxed them, and then, with every mass set to 25 u, melted the middle of the stack at 5000 K, held it at 3200 K for 4.5 ps, cooled it to 1400 K in 9 ps and then to 100 K, and relaxed it. r²SCAN at 500 eV (PAW, Γ point, dipole correction) then relaxed it for up to 12 steps, towards 0.12 eV/Å. Atoms tagged 0 stayed where the potentials put them, and those tagged 2 moved as one body. The undoped stacks' and crystalline oxides' values were calculated beforehand in the DFT code, with the same PAW files. A threshold shift is the vacuum step of a blank, which is the same stack with a layer of HfO₂, less this stack's. In trials with Tc alone, no chain of bonds joined the silica to the hafnia in 8 of 11 cells. The shift of such a cell is that of two separate faces with the oxide between them, and not of a bonded gate stack.", "check_against_measurements": "This method missed its check: for six elements, differences between mean shifts were 0.32 V off, where 0.25 was allowed and predicting no change gives 0.44. That supports a large change's direction, and not its size. The other quantities are unchecked. No measured shift was compared for B. No measured shift was compared for Tc.", "limits": "There is no silicon channel, gate metal or fixed charge, and the layer was put at the interface by hand. The potentials have no explicit long-range electrostatics. PET-MAD's energies favour large dipoles more than r²SCAN's do, so it probably exaggerates differences between layers. The slab's free faces can set its gap. The melt's height is fixed by an assumed volume for each oxide, which the added thickness mostly repeats.", "note": "This is one small glass. Its step scatters from glass to glass by 0.6 to 1.2 V, depending on the layer, so only the mean of many is a prediction. A state's shares are as the DFT code divides it among the atoms, and another division would give other shares.", "zero_of_the_shifts": "The blank only adds HfO₂ to HfO₂, which should shift nothing, yet its vacuum step lies 0.26 ± 0.05 V from that of the stack with no layer, for an unknown cause. So the zero of these shifts is unsure by about that much, and those from the blank were mostly more negative than the measured ones.", "r2SCAN": {"vacuum_step_hafnia_less_silica_eV": -2.062, "slab_gap_eV": 1.755, "highest_filled_state_shares": {"O": 0.96, "Si": 0.0, "Hf": 0.04, "Tc": 0.0, "B": 0.0}, "lowest_empty_state_shares": {"O": 0.48, "Si": 0.0, "Hf": 0.03, "Tc": 0.49, "B": 0.0}, "threshold_shift_V": 0.435, "largest_force_left_eV_per_angstrom": 2.414, "dopants": {"B": {"effective_coordination_number": 2.98, "oxygen_bond_angstrom": 1.373, "share_of_its_oxygens_on_Si": 0.0, "share_of_its_oxygens_on_Hf": 0.6}, "Tc": {"effective_coordination_number": 3.87, "oxygen_bond_angstrom": 1.72, "share_of_its_oxygens_on_Si": 0.0, "share_of_its_oxygens_on_Hf": 0.42}}, "Si_O_Si_bridges": 48, "oxygens_on_one_Si": 0, "O_O_bonds": 0}, "structure_from_the_learned_potentials": {"cell_angstrom": [10.5, 10.5, 32.0], "elements": "O O O Si O Si Si Si O O O O O O Si O Si Si O O O O O O Si O Si O O Si Si Si O Si O O O Si Si O O O O O O O O Si O O O Si O Si O O O O O O Si O Si O Si O Si O Si O Si O O O O O O O Hf O O O O O O Hf Hf Hf O Hf O Hf O O Hf O O O O O O O O O O Hf O O Hf O O O O Hf O Hf Hf O O O O Hf O Hf O O Hf O O O Hf Hf O O Hf Hf Hf Hf O Hf Hf O O Hf O O O O O Tc O Tc O Tc O O O O B O O O O O O O Tc Tc O B O O O O O Tc", "tags": "10100011111111100111100011000101010111110011101110101110000000100111000011211211212212221111122212121121122211221111222221211221111121222221222111111111111111111111111111111111", "positions_angstrom": [[5.708, 7.842, 11.697], [4.009, 0.845, 6.023], [1.177, 1.468, 12.385], [4.506, 9.771, 6.138], [3.148, 3.468, 6.49], [2.521, 4.906, 7.087], [3.275, 4.95, 10.032], [9.097, 2.96, 9.543], [5.391, 10.371, 12.594], [9.834, 5.668, 11.226], [9.286, 2.448, 12.769], [10.32, 9.122, 12.512], [1.883, 5.546, 10.544], [8.42, 7.26, 12.616], [5.273, 1.478, 12.396], [4.399, 2.02, 8.383], [7.486, 9.611, 6.33], [3.983, 2.001, 9.951], [3.711, 1.594, 12.898], [2.993, 0.816, 10.493], [7.705, 9.683, 12.078], [7.993, 0.663, 6.188], [10.472, 0.589, 6.573], [8.596, 8.468, 5.915], [6.177, 9.392, 11.611], [7.224, 5.983, 10.624], [9.773, 7.464, 6.471], [3.448, 8.718, 5.427], [9.188, 4.302, 8.6], [2.565, 0.712, 12.079], [3.411, 1.947, 7.086], [8.325, 5.86, 11.812], [0.634, 7.739, 5.582], [0.228, 2.719, 12.048], [2.069, 1.305, 7.744], [2.362, 9.595, 12.363], [1.309, 6.948, 12.613], [8.906, 8.642, 11.911], [0.867, 5.582, 11.794], [7.892, 3.011, 10.64], [2.666, 6.396, 6.379], [0.243, 10.16, 8.968], [9.068, 8.483, 10.29], [3.239, 3.378, 10.347], [0.911, 4.131, 12.542], [9.349, 5.873, 6.398], [5.912, 9.826, 10.066], [1.234, 8.475, 11.998], [1.136, 8.227, 10.376], [8.902, 1.745, 8.466], [5.325, 1.916, 10.833], [9.834, 4.478, 7.112], [4.566, 5.652, 10.711], [7.851, 3.052, 12.29], [10.457, 2.78, 10.427], [1.863, 9.152, 7.267], [10.144, 7.732, 8.048], [6.03, 9.548, 5.557], [9.42, 3.087, 6.307], [0.948, 4.583, 7.261], [9.185, 1.55, 6.866], [3.348, 5.159, 8.444], [5.778, 6.697, 10.528], [7.209, 9.273, 7.892], [2.166, 7.961, 6.153], [6.567, 2.294, 12.969], [10.403, 8.623, 9.384], [7.847, 4.62, 12.734], [1.078, 0.036, 7.628], [4.611, 9.432, 7.736], [5.838, 8.989, 8.69], [5.655, 7.423, 9.079], [2.51, 5.497, 18.514], [6.261, 8.254, 18.649], [1.701, 4.249, 26.521], [9.567, 9.16, 20.139], [1.14, 2.918, 17.45], [4.14, 0.74, 26.571], [4.724, 2.284, 22.103], [5.235, 4.227, 22.919], [1.736, 2.502, 24.564], [3.115, 3.375, 21.751], [1.7, 0.749, 26.517], [6.953, 7.743, 26.522], [6.748, 2.652, 21.374], [5.578, 4.243, 25.048], [0.329, 4.246, 25.045], [8.246, 5.992, 26.145], [8.001, 6.089, 16.634], [4.84, 5.932, 21.902], [4.366, 5.555, 20.007], [7.927, 6.233, 22.692], [9.752, 2.907, 21.247], [4.143, 4.242, 26.572], [5.577, 0.741, 25.048], [9.39, 0.745, 26.573], [8.326, 8.245, 22.557], [1.738, 9.494, 24.563], [3.083, 9.313, 19.589], [9.393, 4.244, 26.571], [0.744, 0.204, 18.118], [10.206, 5.074, 15.371], [9.709, 2.497, 24.755], [1.259, 9.573, 21.245], [9.687, 6.047, 21.603], [8.244, 9.492, 26.147], [9.714, 9.497, 24.758], [4.461, 2.492, 24.758], [9.842, 9.546, 22.161], [3.298, 1.45, 18.207], [6.988, 5.994, 24.562], [9.712, 5.994, 24.752], [5.786, 7.566, 22.969], [1.441, 2.441, 22.243], [0.461, 7.865, 22.978], [9.54, 4.64, 20.212], [8.243, 2.494, 26.148], [4.462, 9.491, 24.755], [6.989, 9.488, 24.564], [6.952, 4.246, 26.518], [1.702, 7.742, 26.515], [6.627, 9.485, 22.423], [1.738, 5.99, 24.559], [1.168, 8.984, 19.267], [8.451, 6.784, 19.383], [4.463, 5.992, 24.755], [0.326, 0.747, 25.048], [3.037, 0.91, 22.451], [5.691, 0.733, 23.026], [0.764, 4.229, 22.998], [2.846, 9.41, 22.399], [8.346, 2.446, 22.648], [9.394, 7.742, 26.568], [3.001, 7.048, 22.152], [0.329, 7.743, 25.043], [5.581, 7.741, 25.048], [2.993, 5.991, 26.144], [2.992, 2.493, 26.146], [4.142, 7.741, 26.572], [1.196, 6.09, 22.33], [2.994, 9.49, 26.146], [6.986, 2.492, 24.565], [6.949, 0.742, 26.518], [4.984, 9.816, 19.542], [7.786, 3.824, 19.412], [2.702, 5.292, 15.432], [4.642, 5.161, 17.654], [6.726, 5.892, 21.251], [7.732, 1.112, 18.942], [9.126, 4.832, 16.636], [4.092, 7.8, 15.503], [6.752, 2.387, 19.413], [8.702, 8.911, 17.699], [4.132, 4.579, 15.938], [5.362, 4.932, 14.852], [9.997, 4.836, 18.256], [5.735, 2.725, 18.133], [1.172, 4.934, 20.438], [1.578, 5.815, 19.447], [6.994, 9.52, 20.424], [8.338, 4.317, 23.098], [4.665, 9.336, 21.536], [5.162, 1.29, 20.197], [2.86, 10.231, 15.257], [4.594, 9.79, 17.421], [1.405, 2.002, 20.143], [7.979, 8.391, 19.116], [1.654, 1.68, 18.452], [2.038, 8.491, 17.297], [3.862, 5.402, 18.766], [3.898, 2.913, 15.944], [1.035, 7.052, 19.55], [8.309, 3.372, 16.406], [0.275, 0.826, 22.947], [8.276, 0.351, 22.434], [3.395, 9.073, 16.344]]}, "structure_after_r2SCAN": {"cell_angstrom": [10.5, 10.5, 32.0], "elements": "O O O Si O Si Si Si O O O O O O Si O Si Si O O O O O O Si O Si O O Si Si Si O Si O O O Si Si O O O O O O O O Si O O O Si O Si O O O O O O Si O Si O Si O Si O Si O Si O O O O O O O Hf O O O O O O Hf Hf Hf O Hf O Hf O O Hf O O O O O O O O O O Hf O O Hf O O O O Hf O Hf Hf O O O O Hf O Hf O O Hf O O O Hf Hf O O Hf Hf Hf Hf O Hf Hf O O Hf O O O O O Tc O Tc O Tc O O O O B O O O O O O O Tc Tc O B O O O O O Tc", "tags": "10100011111111100111100011000101010111110011101110101110000000100111000011211211212212221111122212121121122211221111222221211221111121222221222111111111111111111111111111111111", "positions_angstrom": [[5.705, 7.855, 11.698], [4.009, 0.845, 6.023], [1.176, 1.468, 12.366], [4.506, 9.771, 6.138], [3.148, 3.468, 6.49], [2.521, 4.906, 7.087], [3.265, 4.955, 10.03], [9.095, 2.962, 9.538], [5.41, 10.376, 12.6], [9.816, 5.657, 11.225], [9.293, 2.454, 12.764], [10.324, 9.126, 12.482], [1.86, 5.535, 10.524], [8.421, 7.263, 12.631], [5.278, 1.479, 12.392], [4.399, 2.02, 8.383], [7.486, 9.611, 6.33], [3.984, 2.011, 9.948], [3.71, 1.574, 12.895], [2.996, 0.821, 10.479], [7.713, 9.688, 12.052], [7.993, 0.663, 6.188], [10.472, 0.589, 6.573], [8.596, 8.468, 5.915], [6.181, 9.4, 11.601], [7.202, 5.982, 10.644], [9.773, 7.464, 6.471], [3.448, 8.718, 5.427], [9.188, 4.302, 8.6], [2.562, 0.712, 12.059], [3.411, 1.947, 7.086], [8.314, 5.868, 11.818], [0.634, 7.739, 5.582], [0.231, 2.724, 12.033], [2.069, 1.305, 7.744], [2.366, 9.594, 12.335], [1.295, 6.953, 12.577], [8.904, 8.634, 11.903], [0.853, 5.576, 11.777], [7.892, 3.022, 10.64], [2.666, 6.396, 6.379], [0.243, 10.16, 8.968], [9.072, 8.453, 10.287], [3.243, 3.385, 10.355], [0.914, 4.132, 12.539], [9.349, 5.873, 6.398], [5.9, 9.836, 10.061], [1.235, 8.478, 11.963], [1.154, 8.229, 10.345], [8.902, 1.745, 8.466], [5.325, 1.919, 10.833], [9.834, 4.478, 7.112], [4.538, 5.676, 10.722], [7.856, 3.057, 12.289], [10.456, 2.786, 10.419], [1.863, 9.152, 7.267], [10.144, 7.732, 8.048], [6.03, 9.548, 5.557], [9.42, 3.087, 6.307], [0.948, 4.583, 7.261], [9.185, 1.55, 6.866], [3.348, 5.159, 8.444], [5.762, 6.706, 10.534], [7.209, 9.273, 7.892], [2.166, 7.961, 6.153], [6.567, 2.304, 12.964], [10.4, 8.624, 9.377], [7.853, 4.623, 12.747], [1.078, 0.036, 7.628], [4.611, 9.432, 7.736], [5.838, 8.989, 8.69], [5.655, 7.423, 9.079], [2.107, 5.352, 18.02], [5.937, 8.511, 17.921], [1.325, 4.172, 25.952], [9.245, 9.103, 19.597], [0.11, 2.798, 17.161], [3.764, 0.663, 26.002], [4.241, 2.239, 21.617], [4.875, 4.166, 22.373], [1.36, 2.425, 23.995], [2.684, 3.407, 21.307], [1.324, 0.672, 25.948], [6.577, 7.666, 25.953], [6.293, 2.538, 20.765], [5.202, 4.166, 24.479], [-0.047, 4.168, 24.476], [7.87, 5.915, 25.576], [7.599, 6.232, 16.013], [4.442, 5.906, 21.386], [3.848, 5.798, 19.506], [7.509, 6.182, 22.086], [9.384, 2.655, 20.753], [3.767, 4.165, 26.003], [5.201, 0.664, 24.48], [9.014, 0.668, 26.004], [7.946, 8.176, 21.926], [1.362, 9.416, 23.994], [2.696, 9.374, 19.287], [9.017, 4.167, 26.002], [0.457, 0.056, 17.668], [10.026, 5.3, 15.067], [9.333, 2.42, 24.186], [0.839, 9.494, 20.724], [9.264, 5.988, 20.961], [7.868, 9.415, 25.578], [9.338, 9.42, 24.189], [4.085, 2.415, 24.189], [9.522, 9.469, 21.677], [2.715, 1.762, 17.264], [6.612, 5.917, 23.993], [9.336, 5.917, 24.183], [5.449, 7.484, 22.393], [1.012, 2.388, 21.716], [-0.003, 7.724, 22.415], [9.106, 4.437, 19.768], [7.867, 2.417, 25.579], [4.086, 9.414, 24.186], [6.613, 9.411, 23.995], [6.576, 4.169, 25.949], [1.326, 7.666, 25.946], [6.318, 9.438, 21.838], [1.363, 5.914, 23.99], [0.763, 8.836, 18.822], [7.884, 6.918, 18.816], [4.087, 5.914, 24.186], [-0.049, 0.67, 24.479], [2.688, 0.842, 21.878], [5.354, 0.683, 22.445], [0.319, 4.204, 22.416], [2.646, 9.321, 21.526], [7.818, 2.335, 22.094], [9.018, 7.665, 25.999], [2.642, 7.101, 21.698], [-0.046, 7.666, 24.474], [5.205, 7.664, 24.479], [2.618, 5.914, 25.575], [2.616, 2.416, 25.578], [3.766, 7.664, 26.003], [0.802, 6.06, 21.691], [2.618, 9.413, 25.577], [6.61, 2.415, 23.996], [6.574, 0.665, 25.949], [4.701, 9.928, 18.926], [7.451, 3.435, 18.809], [2.39, 5.561, 14.855], [4.215, 5.902, 17.102], [6.301, 5.764, 20.665], [6.345, 1.088, 17.892], [8.746, 5.001, 16.138], [3.442, 8.106, 14.885], [6.018, 2.439, 18.843], [8.528, 8.973, 17.132], [3.946, 5.18, 15.377], [5.093, 5.711, 14.295], [9.4, 5.026, 17.866], [4.878, 3.468, 18.127], [0.68, 4.64, 19.848], [1.218, 5.606, 19.015], [6.715, 9.719, 19.794], [7.964, 4.242, 22.358], [4.504, 9.244, 20.85], [4.51, 1.362, 19.67], [2.029, 10.302, 15.039], [3.953, 9.883, 16.954], [1.162, 1.84, 19.644], [7.626, 8.535, 18.485], [1.153, 1.662, 17.908], [1.572, 8.257, 16.921], [3.423, 5.66, 18.24], [4.044, 3.502, 15.459], [0.925, 6.893, 19.443], [7.988, 3.531, 15.792], [-0.064, 0.736, 22.413], [7.949, 0.277, 21.922], [2.717, 9.138, 15.952]]}, "run_times": ["melt and quench of 2 cells with the learned potential PET-MAD, 64 runs (176 atoms): 3,810 to 7,221 s each on 4 vCPUs (AMD EPYC).", "r²SCAN relaxation, 127 runs (176 atoms): 197 to 989 s each on 16 vCPUs (AMD EPYC, Intel Xeon).", "HSE06 single point, 3 runs (176 atoms): 1,290 to 1,454 s each on 16 vCPUs (AMD EPYC, Intel Xeon)."]}